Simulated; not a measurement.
{"formula": "AgPt2Se4", "space_group": "P2/m", "property": "relaxed structure and formation energy", "method": {"name": "r²SCAN", "program": "dft", "known_error": "On compounds other than oxides and halides in our tests, it missed measured formation enthalpies by 0.06 eV per atom and volumes by 1.6% on average. Its competing phases and elements may have used any of our builds. Put on one zero, their energies agreed within 0.13 meV per atom in nine of ten, but about one magnetic run in fifty ended in another state."}, "notes": ["A learned potential took the relaxation's first steps, and DFT finished it. No distortion of lower symmetry was looked for, except any that an order of spins or orbitals brings, so the crystal may be unstable against one.", "The values with spin–orbit coupling rest on a further run, with no atom moved. All the others leave it out.", "The hull is built from a list of measured and predicted phases of these elements, in the same method. Most of those were relaxed by a learned potential and then loosely by DFT, which in a few left the potential's cell as it was.", "In our tests the cohesive energies of 22 transition metals missed by 0.4 eV per atom on average, and a compound carries its elements' errors in proportion.", "A label such as Pt1 counts that element's sites, in the structure's order.", "The formation energy is relative to fcc Ag, fcc Pt and trigonal Se.", "Our list of phases has no other structure of this formula, so none was compared.", "r²SCAN puts Cu's and Ag's filled d levels too high, so such a compound's gap is typically 0.6 to 1.1 eV too narrow, and can close."], "caution": "Some of these results are doubtful; see the notes after them.", "values": {"formation_energy_eV_per_atom": -0.372, "energy_above_hull_meV_per_atom": 21, "cohesive_energy_eV_per_atom": 3.85, "band_gap_eV": 0.19, "gap_is_direct": false, "least_direct_gap_eV": 0.66, "density_g_per_cm3": 8.64, "volume_Å3_per_atom": 22.35, "magnetic_order": "none", "formation_energy_with_spin_orbit_eV_per_atom": -0.362, "band_gap_with_spin_orbit_eV": 0.22, "least_direct_gap_with_spin_orbit_eV": 0.6, "dimensions_of_bonding": 3, "is_polar": false, "nearest_neighbours_Å": {"Pt–Se": 2.44, "Ag–Se": 2.6}, "neighbours": {"Ag": "4 Se (1 at 2.60, 2 at 2.64 and 1 at 2.79 Å) and 1 Ag at 3.15 Å [AgSe₄, with angles of 92, 99, 104 and 126°]", "Pt1 and Pt3": "6 Se at 2.51 to 2.54 Å [PtSe₆ octahedron, angles 82 to 97°]", "Pt2": "6 Se (4 at 2.44 and 2 at 3.34 Å) [PtSe₄ square, angles 86 to 94°]", "Se1": "2 Pt at 2.54 Å and 2 Ag at 2.60 and 2.79 Å", "Se2": "4 Pt (2 at 2.51, 1 at 2.54 and 1 at 3.34 Å)", "Se3": "3 Pt (1 at 2.44 and 2 at 2.51 Å) and 1 Ag at 2.64 Å"}, "shortest_distances_of_other_pairs_Å": {"Pt–Pt": 3.57}, "lowest_mixture_of_other_formulas": [{"formula": "PtSe2", "space_group": "P-3m1", "share_of_atoms": 0.857, "formation_energy_eV_per_atom": -0.458, "structure_is_from": "the Materials Project"}, {"formula": "Ag", "share_of_atoms": 0.143}], "energy_above_that_mixture_meV_per_atom": 21}, "structure": {"cell": {"a": 6.568, "b": 7.5, "c": 7.164, "beta": 117.54}, "sites": [["Ag", "2m", 0.2319, 0, 0.4165], ["Pt", "1b", 0, 0.5, 0], ["Pt", "1h", 0.5, 0.5, 0.5], ["Pt", "2j", 0.5, 0.2556, 0], ["Se", "2m", 0.2475, 0, 0.7858], ["Se", "2n", 0.2268, 0.5, 0.7938], ["Se", "4o", 0.3003, 0.2781, 0.2257]], "relaxed_in": "r²SCAN", "before_relaxation": {"source": "a calculated one, made by putting other elements into a structure from the Materials Project or the Crystallography Open Database and relaxing it with the learned potential PET-OMat", "space_group": "P2/m", "cell": {"a": 6.621, "b": 7.628, "c": 7.102, "beta": 116.05}, "sites": [["Ag", "2m", 0.226, 0, 0.4119], ["Pt", "1b", 0, 0.5, 0], ["Pt", "1h", 0.5, 0.5, 0.5], ["Pt", "2j", 0.5, 0.2559, 0], ["Se", "2m", 0.2534, 0, 0.7897], ["Se", "2n", 0.2361, 0.5, 0.7956], ["Se", "4o", 0.2948, 0.282, 0.2271]]}}, "notes_on_the_results": {"notes": ["With a gap as narrow as this crystal's, r²SCAN can put the wrong valley lowest, as it does in Ge.", "Through its 4 Se, Ag shares an edge with 1 Ag, and corners with 10 Pt. Through their 6 Se, Pt1 and Pt2 each share edges with 6 Pt, and corners with 4 Ag and 2 Pt (Pt–Se–Pt 177°). Through its 6 Se, Pt3 shares edges with 6 Pt, and corners with 6 Ag.", "No moments survive from a start with parallel spins.", "The band gap is indirect, from the zone-boundary point k = (0, 0.5, 0) to a point near k = (0.28, 0.5, 0.25). The least direct gap lies at a point near k = (0.29, 0.49, 0.22). Here k is in the reciprocal axes of the conventional cell."]}, "run_times": {"relaxation_and_ground_state": ["The learned potential PET-MAD, first guess at the structure, which DFT may not use (14 atoms): 13 s on 4 vCPUs (AMD EPYC).", "r²SCAN single point, 2 runs (14 atoms): 16 s (48 k-points) and 30 s (32 k-points, spin-polarised) on 4 vCPUs (AMD EPYC).", "r²SCAN single point, 2 runs (14 atoms): 13 s (160 k-points) and 13 s (144 k-points) on 16 vCPUs (AMD EPYC).", "r²SCAN relaxation (14 atoms, 60 k-points, 5 steps): 15 s on 16 vCPUs (AMD EPYC).", "r²SCAN single point with band energies (14 atoms, 72 k-points, bands at 120 k-points): 23 s on 16 vCPUs (AMD EPYC).", "r²SCAN single point with band energies, 2 runs (14 atoms, 72 k-points): 24 s (bands at 10 k-points) and 33 s (bands at 16 k-points) on 4 vCPUs (AMD EPYC).", "r²SCAN+SOC single point with band energies (14 atoms, 48 k-points, bands at 12 k-points): 22 s on 16 vCPUs (AMD EPYC).", "Together these used 31 vCPU-minutes."]}}